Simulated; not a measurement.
{"formula": "C10H14N4O2", "space_group": "Cc", "property": "orbital make-up of the electronic states", "method": {"name": "r²SCAN+rVV10, with Löwdin's projections of the states", "program": "our DFT code", "known_error": "In our tests on 61 crystals, our DFT code and VASP agreed within 0.05 eV on a centre and 1 point on a share nine times in ten, but another choice of orbitals often changes a share by 10 to 60% of itself, and typically moves a centre by 0.1 eV, or by 0.3 for an early metal's d and 0.7 for a metal's p."}, "notes": ["Our DFT code projects the states on free atoms' orbitals, made orthogonal by Löwdin's method, and our own script averages over energy, so counts and shares are approximate.", "A shell's centre is the mean energy of the middle 80% of its filled states, over all its element's atoms, and its marks are the means around their 10% and 90% points. Its count includes its share of the bonds, so a formally empty shell has one too.", "What a shell has below the lowest energy that is counted, as in the 2s bands of N, O and F, is left out, so its count can be short.", "Energies are from the valence-band top, and states are counted down to −12 eV. A shell may have gaps between its marks, so its centre is a mean and needn't be a level. Weight in a distant band can pull a mark far out, and the centre too.", "The shares of the highest filled and the lowest empty state are means over any states that are degenerate with them. Those within 0.3 eV can differ, since a flatter band nearby can outweigh that state.", "The rest of the states lies in shells that aren't named, such as most elements' outer s, or in no orbital, as between the atoms.", "The remaining notes are on the crystal's structure and ground state.", "In a crystal of molecules, the gap in r²SCAN+rVV10 was typically 35 to 45% narrower than by G₀W₀ in our tests."], "structure": {"cell": {"a": 5.197, "b": 22.596, "c": 8.751, "beta": 103.91}, "sites": [["C", "4a", 0, 0.0269, 0], ["C", "4a", -0.0099, 0.1005, 0.8], ["C", "4a", 0.093, 0.3701, 0.6387], ["C", "4a", 0.2011, 0.2593, 0.1067], ["C", "4a", 0.2281, 0.0528, 0.0913], ["C", "4a", 0.2194, 0.1267, 0.8918], ["C", "4a", 0.301, 0.1831, 0.3094], ["C", "4a", 0.3415, 0.1026, 0.0401], ["C", "4a", 0.3602, 0.098, 0.4817], ["C", "4a", 0.3816, 0.4491, 0.3537], ["H", "4a", 0.0416, 0.2383, 0.0185], ["H", "4a", 0.1154, 0.2866, 0.184], ["H", "4a", 0.1818, 0.074, 0.4216], ["H", "4a", 0.2564, 0.2883, 0.6864], ["H", "4a", 0.2652, 0.3833, 0.595], ["H", "4a", 0.2034, 0.4692, 0.2822], ["H", "4a", 0.319, 0.2865, 0.0466], ["H", "4a", 0.3271, 0.3701, 0.8549], ["H", "4a", 0.3221, 0.034, 0.205], ["H", "4a", 0.3201, 0.1234, 0.5793], ["H", "4a", 0.4452, 0.1941, 0.9211], ["H", "4a", 0.4158, 0.4883, 0.043], ["H", "4a", 0.3995, 0.3796, 0.1872], ["H", "4a", 0.5149, 0.0656, 0.5265], ["O", "4a", 0.0947, 0.1956, 0.3518], ["O", "4a", 0.3166, 0.1747, 0.8322], ["N", "4a", 0.0784, 0.3052, 0.626], ["N", "4a", 0.1481, 0.3886, 0.8024], ["N", "4a", 0.3795, 0.2159, 0.1982], ["N", "4a", 0.4571, 0.1368, 0.3758]], "relaxed_in": "r²SCAN+rVV10", "starting_structure": "a measured one from the Crystallography Open Database"}, "values": {"filled_shells": {"C 2p": {"electrons_per_atom": 2.7, "centre_eV": -5.22, "lower_mark_eV": -9.2, "upper_mark_eV": -1.5}, "H 1s": {"electrons_per_atom": 0.6, "centre_eV": -5.89, "lower_mark_eV": -9.8, "upper_mark_eV": -3.0}, "O 2p": {"electrons_per_atom": 4.7, "centre_eV": -3.98, "lower_mark_eV": -8.2, "upper_mark_eV": -0.8}, "N 2p": {"electrons_per_atom": 3.3, "centre_eV": -4.96, "lower_mark_eV": -9.6, "upper_mark_eV": -0.4}}, "shares_within_0.3_eV_of_the_valence_band_top_percent": {"N 2p": 67, "C 2p": 15, "O 2p": 8, "H 1s": 6, "the rest": 3}, "shares_within_0.3_eV_of_the_conduction_band_bottom_percent": {"C 2p": 88, "H 1s": 3, "N 2p": 1, "the rest": 8}, "shares_of_the_highest_filled_state_percent": {"N 2p": 74, "C 2p": 10, "O 2p": 7, "H 1s": 5, "the rest": 4}, "shares_of_the_lowest_empty_state_percent": {"C 2p": 87, "H 1s": 3, "N 2p": 1, "the rest": 9}}, "ground_state": {"method": "r²SCAN+rVV10", "program": "our DFT code", "energy_above_hull_meV_per_atom": 237, "magnetic_order": "none"}, "notes_on_the_results": {"notes": ["The remaining notes are on the crystal's structure and ground state.", "Its volume ends 8% smaller than in the measured structure from which it began. The calculation leaves out thermal and zero-point expansion."]}, "run_times": {"this_property": ["Our DFT code, r²SCAN+rVV10 single point with density of states (60 atoms, 75 k-points, 847-point k-mesh for the density of states): 4.2 min on 16 vCPUs (AMD EPYC)."]}}